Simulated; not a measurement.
{"formula": "BaCd2O3", "space_group": "Pmmn", "property": "orbital make-up of the electronic states", "method": {"name": "r²SCAN, with Löwdin's projections of the states", "program": "our DFT code", "known_error": "In our tests on 61 crystals, our DFT code and VASP agreed within 0.05 eV on a centre and 1 point on a share nine times in ten, but another choice of orbitals often changes a share by 10 to 60% of itself, and typically moves a centre by 0.1 eV, or by 0.3 for an early metal's d and 0.7 for a metal's p."}, "notes": ["Our DFT code projects the states on free atoms' orbitals, made orthogonal by Löwdin's method, and our own script averages over energy, so counts and shares are approximate.", "A shell's centre is the mean energy of the middle 80% of its filled states, over all its element's atoms, and its marks are the means around their 10% and 90% points. Its count includes its share of the bonds, so a formally empty shell has one too.", "What a shell has below the lowest energy that is counted, as in the 2s bands of N, O and F, is left out, so its count can be short.", "In our tests against measurement (in arXiv:1505.05245 and arXiv:2007.11150), r²SCAN put the d states of Zn and Cd 1.6 to 3.2 eV too high.", "Energies are from the valence-band top, and states are counted down to −12 eV, or −17 for Ba 5p and Cd 4d. A shell may have gaps between its marks, so its centre is a mean and needn't be a level. Weight in a distant band can pull a mark far out, and the centre too.", "The shares of the highest filled and the lowest empty state are means over any states that are degenerate with them. Those within 0.3 eV can differ, since a flatter band nearby can outweigh that state.", "The empty d shell of Ba is projected on for the shares, and not for the counts.", "The d shell of Ba is wide enough to take in part of the neighbours' states, so its weight in the filled states can be too high.", "These states are calculated without spin–orbit coupling, which would split Ba 5p.", "The remaining notes are on the crystal's structure and ground state.", "The gap of an oxide of Zn, Cd, In or tetravalent Sn in r²SCAN is often half the real one."], "caution": "Some of these results are doubtful; see the notes after them.", "values": {"filled_shells": {"Ba 5p": {"electrons_per_atom": 5.9, "centre_eV": -11.55, "lower_mark_eV": -11.9, "upper_mark_eV": -10.8}, "Cd 4d": {"electrons_per_atom": 9.9, "centre_eV": -7.09, "lower_mark_eV": -7.5, "upper_mark_eV": -5.8}, "O 2p": {"electrons_per_atom": 5.3, "centre_eV": -1.99, "lower_mark_eV": -5.0, "upper_mark_eV": -0.8}}, "shares_within_0.3_eV_of_the_valence_band_top_percent": {"O 2p": 84, "Cd 4d": 13, "Ba 5d": 1, "the rest": 2}, "shares_within_0.3_eV_of_the_conduction_band_bottom_percent": {"O 2p": 19, "Ba 5d": 5, "the rest": 76}, "shares_of_the_highest_filled_state_percent": {"O 2p": 84, "Cd 4d": 13, "Ba 5d": 2, "the rest": 1}, "shares_of_the_lowest_empty_state_percent": {"O 2p": 15, "Ba 5d": 4, "the rest": 81}}, "structure": {"origin_choice": 2, "cell": {"a": 4.633, "b": 11.505, "c": 3.613}, "sites": [["Ba", "2a", 0.25, 0.25, 0.2374], ["Cd", "4e", 0.25, 0.5632, 0.2576], ["O", "2b", 0.25, 0.75, 0.3735], ["O", "4e", 0.25, 0.0589, 0.762]], "relaxed_in": "r²SCAN", "starting_structure": "a calculated one, made by putting other elements into a structure from the Materials Project or the Crystallography Open Database and relaxing it with the learned potential PET-OMat"}, "ground_state": {"method": "r²SCAN", "program": "our DFT code", "energy_above_hull_meV_per_atom": 18, "magnetic_order": "none"}, "notes_on_the_results": {"notes": ["The highest energy at which Ba 5p holds most of the states is −10.96 eV, and the next band begins 3.20 eV above that.", "The rest of the states lies in shells that aren't named, such as most elements' outer s, or in no orbital, as between the atoms. At the conduction-band bottom it is so large that the named shells are a poor description. Most metals' empty p shells aren't projected on, so their neighbours' counts and shares take in part of that weight."]}, "run_times": {"this_property": ["Our DFT code, r²SCAN single point with density of states, 2 runs (12 atoms, 168 k-points, 900-point k-mesh for the density of states): 9 to 34 s each on 16 vCPUs.", "Of these, the runs added for the analysis of the shells (methods run: r²SCAN) used 2.4 vCPU-minutes.", "Of these, the runs added for the analysis of the band edges (methods run: r²SCAN) used 9.1 vCPU-minutes.", "A calculation may also rest on runs that weren't added for it."]}}